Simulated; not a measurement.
{"formula": "Cs3Mg2PuCl9", "space_group": "P-3m1", "property": "magnetic ground state among collinear orders", "method": {"name": "r²SCAN+rVV10", "program": "dft", "known_error": "On compounds of Ce, Yb and the actinides in our tests, it told rightly whether a magnet has a net moment or is an antiferromagnet in 29 of 41, and gave moments to 30 of 43 that have no magnetic order."}, "notes": ["The moments are spins alone, and a site's is that within a sphere whose radius is about 0.4 of its atom's shortest bond.", "The values with spin–orbit coupling rest on a further run, with no atom moved and the spins started along c. All the others leave it out. A small change in an actinide's spin doesn't show that the coupling matters little.", "A partly filled 5f shell has several states in r²SCAN, and a calculation can end in one that is up to 0.1 eV per atom above the lowest, with another gap and another ranking of the magnetic orders. In our tests, r²SCAN put plutonium's dihalides, Pu₂Cl₅ and Pu₂Br₅ 50 to 150 meV per atom below mixtures of the metal and the trihalide. That is doubtful, since a study of the phase diagram of Pu and PuCl₃ found no lower chloride (Los Alamos report LADC-5728).", "The moments on plutonium are the spins alone, without the orbital moment, which opposes the spin and is usually as large or larger. The real moments on plutonium, and their order, may be quite different, or they may vanish. With five 5f electrons plutonium's real moment is about 1 μB at most, and with six it is zero, so a larger spin here doesn't mean a larger real moment.", "r²SCAN puts the filled 5f levels of plutonium too high and the empty ones too low, so the real gap may be much wider than r²SCAN's, as it was by 1.5 to 2 eV in our tests of three dioxides.", "The ground state's two gaps alone don't show whether spin–orbit coupling has inverted the bands.", "With spin–orbit coupling a gap in r²SCAN+rVV10 is usually too narrow, unless the bands are inverted, so it needn't be nearer the real one than the gap without."], "caution": "Some of these results are doubtful; see the notes after them.", "values": {"magnetic_order": "ferromagnetic", "kind_of_order_is_decided_in_this_method": false, "net_moment_μB_per_formula_unit": 6.0, "magnetisation_T": 0.16, "site_moments_μB": {"Pu": 5.41}, "with_spin_orbit": {"sizes_of_spin_moments_μB": {"Pu": 5.25}, "net_spin_moment_μB_per_formula_unit": 5.87}, "without_it_on_the_same_k_points": {"sizes_of_spin_moments_μB": {"Pu": 5.41}, "net_spin_moment_μB_per_formula_unit": 6.0}, "list_of_orders_from_another_structure_or_filling": [{"order": "parallel spins", "energy_meV_per_magnetic_atom": 0}, {"order": "spins opposed in none of the Pu–Pu pairs at 7.35 Å and all at 9.07 Å", "energy_meV_per_magnetic_atom": 0.1}, {"order": "spins opposed in 2/3 of the Pu–Pu pairs at 7.35 Å and all at 9.07 Å", "energy_meV_per_magnetic_atom": 1.1}, {"order": "spins opposed in 2/3 of the Pu–Pu pairs at 7.35 Å and none at 9.07 Å", "energy_meV_per_magnetic_atom": 1.7}]}, "structure": {"cell": {"a": 7.353, "c": 9.071}, "sites": [["Cs", "1a", 0, 0, 0], ["Cs", "2d", "1/3", "2/3", 0.3306], ["Mg", "2d", "1/3", "2/3", 0.8471], ["Pu", "1b", 0, 0, 0.5], ["Cl", "3e", 0.5, 0, 0], ["Cl", "6i", 0.1765, 0.8235, 0.6835]], "relaxed_in": "r²SCAN+rVV10", "starting_structure": "a calculated one from the Alexandria database"}, "ground_state": {"method": "r²SCAN+rVV10", "program": "dft", "energy_above_hull_meV_per_atom": 21}, "notes_on_the_results": {"notes": ["By their coarse meshes of k-points, the list's energies can be several meV off.", "The runs in the list of orders had another structure, spin state or filling of the orbitals than the ground state, so their energies don't measure the coupling of its spins.", "The magnetic order is undecided, since the lowest states are too close to rank with confidence. One of them has opposed spins and no net moment, and the values are for another. The spins lie 7.4 Å or more apart and hardly couple, so they would be paramagnetic at all but the lowest temperatures.", "This is the lowest state found from ten collinear starts. The list's distances and energies, per Pu, are from rougher runs with fewer k-points, on one structure close to the final one. With the two compared states relaxed and with the full k-points, the best other state lies 0.8 meV per Pu higher. In the rougher runs, an opposed order at +1.1 meV per Pu has a gap in r²SCAN+rVV10 that is 0.11 eV wider than parallel spins'.", "Parallel spins gain 156 meV per Pu on leaving the crystal's symmetry, under which the electrons share a degenerate level's orbitals equally. That comes from filling some of those orbitals rather than others, together with the distortion, and mostly from the filling if the atoms hardly move.", "Spin–orbit coupling, which the search of orders leaves out, splits an f shell's levels by itself, so the real crystal may gain nothing by distorting."]}}